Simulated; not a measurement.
{"material": "amorphous Zn₀.₈La₀.₂O₁.₁ on GaN", "family": "amorphous insulators on GaN and silicon carbide", "design": {"channel": "GaN", "host": "Zn", "guest": "La", "share": 0.2, "nitrogen": 0}, "what": "one cell of amorphous Zn₀.₈La₀.₂O₁.₁", "formula": "La12Zn48O66", "method": "Quenched from the melt with the learned potential PET-MAD, which also gave the vibrations, and relaxed with its cell in r²SCAN (our DFT code). The gap with vibrations is from one snapshot, so its difference from the gap at rest is noisy. A gap is at Γ. It passes over one filled level for every 20 anions, and up to as many empty ones that are spread over fewer than ten atoms. The optical permittivity is from r²SCAN in VASP.", "check_against_measurements": {"summary": "Barriers for holes were compared with 18 photoemission values from three groups, mostly of simple oxides on GaN. A change of insulator within one group's values was 0.63 eV off, against 1.03 eV for predicting no change, but among the metal oxides alone it was hardly better than predicting no change. Barriers for electrons failed the same check (1.6 eV off, no better than no change), and oxynitrides, the interface's own dipole and the other properties are unchecked.", "properties": {"barrier for holes": {"bar": "missed, with an error in a change of 0.63 eV, where 0.5 was allowed and predicting no change gives 1.03", "least_change_taken_as_resolved": "0.65 eV"}}, "failed": {"barrier for electrons": "an error in a change of 1.63 eV, against a bar of 0.50 and 1.60 for predicting no change"}}, "known_limit": "Against 12 measured cases on GaN and SiC, ten of this method's conduction edges were within about 0.8 eV, as often high as low. MgO's was about 3 eV too low, and that of an oxide of Al and Ti 1.5 eV too high. So a change in the barrier for electrons between insulators was no better than predicting none.", "caveats": ["By our own rule, a cell is partly crystallised if its cations' strongest Bragg peak is over half a perfect crystal's. Glassy ones have 0.15 to 0.4 of it, and some lie between.", "The hybrid's gaps of these glasses can miss those of real films by about 2 eV either way. Silica's is 9.9 eV against a measured 8.9 (Afanas'ev and Stesmans, 2000), and MgO's barriers on GaN are 2.3 eV for holes and 0.1 for electrons, against a measured 1.2 and 2.8 (Supardan and colleagues, 2019)."], "quench_ps": 15.0, "partly_crystallised": false, "density_g_cm3": 5.426, "optical_permittivity_zz": 3.969, "gap_ev": {"r2scan": 2.018, "hse06": 3.152, "dielectric_dependent_pbe0": 3.897, "dielectric_dependent_pbe0_with_vibrations": 3.688}, "cations": {"La": {"anions_around": 6.75, "median_bond_angstrom": 2.473}, "Zn": {"anions_around": 3.896, "median_bond_angstrom": 1.976}}, "largest_force_left_ev_angstrom": 0.031, "structure_from_learned_potential": {"lattice_angstrom": [[12.181, 0.0, 0.0], [0.0, 12.181, 0.0], [0.0, 0.0, 12.181]], "sites_fractional": [["La", 0.4467, 0.2004, 0.2466], ["Zn", 0.2746, 0.6279, 0.3566], ["O", 0.9251, 0.9852, 0.0667], ["O", 0.0351, 0.2026, 0.2064], ["Zn", 0.1858, 0.7014, 0.534], ["La", 0.5437, 0.4635, 0.8058], ["O", 0.1605, 0.8399, 0.454], ["Zn", 0.0098, 0.8316, 0.3622], ["Zn", 0.8994, 0.0835, 0.6848], ["O", 0.6168, 0.4974, 0.9958], ["O", 0.1769, 0.9413, 0.1139], ["O", 0.6843, 0.8806, 0.6587], ["Zn", 0.1418, 0.2468, 0.0948], ["O", 0.2231, 0.2631, 0.7866], ["La", 0.3368, 0.1965, 0.9493], ["O", 0.6562, 0.7211, 0.4561], ["La", 0.1875, 0.2279, 0.5909], ["O", 0.3697, 0.6295, 0.0989], ["Zn", 0.7012, 0.7246, 0.7209], ["Zn", 0.0659, 0.9834, 0.9973], ["O", 0.2051, 0.3958, 0.5122], ["O", 0.8029, 0.5357, 0.2482], ["Zn", 0.9305, 0.3029, 0.0638], ["O", 0.4431, 0.3709, 0.331], ["O", 0.5412, 0.075, 0.5789], ["O", 0.0543, 0.1054, 0.6875], ["O", 0.3759, 0.2351, 0.5451], ["Zn", 0.9051, 0.8444, 0.1396], ["Zn", 0.4906, 0.2074, 0.6655], ["Zn", 0.5302, 0.9218, 0.6321], ["Zn", 0.4554, 0.7082, 0.2171], ["Zn", 0.1807, 0.8172, 0.8426], ["O", 0.0682, 0.3806, 0.0571], ["O", 0.6326, 0.349, 0.1758], ["O", 0.9742, 0.4204, 0.3689], ["La", 0.1661, 0.0588, 0.274], ["Zn", 0.7346, 0.0097, 0.2987], ["Zn", 0.8227, 0.4534, 0.3821], ["O", 0.4966, 0.1886, 0.054], ["Zn", 0.7248, 0.4776, 0.1175], ["Zn", 0.7169, 0.2151, 0.1939], ["O", 0.2193, 0.9828, 0.8381], ["Zn", 0.0856, 0.49, 0.9455], ["Zn", 0.3115, 0.6149, 0.945], ["Zn", 0.9191, 0.089, 0.1879], ["O", 0.61, 0.0984, 0.238], ["O", 0.6864, 0.9458, 0.4333], ["Zn", 0.5415, 0.4589, 0.2601], ["O", 0.8231, 0.1908, 0.0694], ["Zn", 0.3935, 0.0784, 0.5035], ["O", 0.2763, 0.1909, 0.1557], ["Zn", 0.9427, 0.7083, 0.5706], ["O", 0.3229, 0.6208, 0.5036], ["Zn", 0.0198, 0.2771, 0.3451], ["O", 0.4373, 0.8494, 0.519], ["O", 0.4293, 0.9629, 0.9886], ["Zn", 0.7095, 0.9395, 0.8056], ["O", 0.0137, 0.7576, 0.2197], ["Zn", 0.3613, 0.006, 0.7588], ["O", 0.849, 0.4338, 0.0226], ["La", 0.1982, 0.7456, 0.1399], ["O", 0.7775, 0.7888, 0.8444], ["O", 0.8578, 0.0184, 0.8175], ["O", 0.453, 0.1333, 0.8016], ["Zn", 0.2797, 0.9445, 0.995], ["La", 0.13, 0.932, 0.6289], ["O", 0.2851, 0.0378, 0.6154], ["Zn", 0.5184, 0.6146, 0.0318], ["La", 0.4084, 0.6904, 0.6732], ["O", 0.3422, 0.0355, 0.359], ["O", 0.5481, 0.8298, 0.2578], ["Zn", 0.9744, 0.6946, 0.9552], ["O", 0.5604, 0.345, 0.6435], ["O", 0.7821, 0.416, 0.7561], ["O", 0.2014, 0.7486, 0.6992], ["O", 0.7145, 0.4514, 0.4867], ["O", 0.3226, 0.7628, 0.2924], ["O", 0.816, 0.638, 0.6387], ["O", 0.8321, 0.1178, 0.5524], ["O", 0.0764, 0.1643, 0.4377], ["O", 0.9548, 0.8536, 0.646], ["O", 0.8554, 0.702, 0.0632], ["Zn", 0.87, 0.5414, 0.7494], ["Zn", 0.8219, 0.0657, 0.9692], ["O", 0.9909, 0.5839, 0.8339], ["Zn", 0.7103, 0.3764, 0.6233], ["Zn", 0.1216, 0.1381, 0.8237], ["Zn", 0.9258, 0.0918, 0.4263], ["O", 0.8239, 0.1479, 0.3051], ["O", 0.035, 0.8399, 0.9062], ["O", 0.5911, 0.6191, 0.6765], ["Zn", 0.5524, 0.3407, 0.0246], ["Zn", 0.554, 0.8446, 0.414], ["O", 0.0901, 0.6198, 0.0437], ["O", 0.5808, 0.7685, 0.0175], ["O", 0.8829, 0.7641, 0.4313], ["O", 0.989, 0.9855, 0.3217], ["O", 0.2077, 0.5327, 0.8517], ["Zn", 0.728, 0.741, 0.9866], ["O", 0.2802, 0.7796, 0.9565], ["Zn", 0.6882, 0.069, 0.5337], ["Zn", 0.1002, 0.4928, 0.4511], ["La", 0.3984, 0.4213, 0.5159], ["Zn", 0.454, 0.8117, 0.9124], ["O", 0.4475, 0.8689, 0.759], ["O", 0.5763, 0.5997, 0.2183], ["Zn", 0.579, 0.1425, 0.9055], ["O", 0.0663, 0.6027, 0.5758], ["Zn", 0.2934, 0.4059, 0.8005], ["O", 0.3826, 0.4886, 0.6976], ["Zn", 0.3227, 0.8749, 0.4078], ["La", 0.9897, 0.5501, 0.1908], ["Zn", 0.768, 0.3676, 0.9086], ["La", 0.5773, 0.9527, 0.1075], ["O", 0.6688, 0.0161, 0.937], ["O", 0.1421, 0.5707, 0.3101], ["O", 0.1147, 0.1376, 0.9767], ["O", 0.4051, 0.3709, 0.9209], ["O", 0.6363, 0.2892, 0.8912], ["La", 0.7253, 0.7186, 0.278], ["O", 0.4504, 0.645, 0.8674], ["Zn", 0.1189, 0.6046, 0.7337], ["O", 0.7594, 0.891, 0.1926], ["Zn", 0.7683, 0.8359, 0.5193], ["Zn", 0.6842, 0.5958, 0.5442], ["Zn", 0.9177, 0.8625, 0.7985]]}, "structure_after_r2scan": {"lattice_angstrom": [[12.348, 0.029, -0.344], [0.029, 11.968, -0.036], [-0.344, -0.036, 12.147]], "sites_fractional": [["La", 0.4451, 0.1942, 0.2588], ["Zn", 0.274, 0.6196, 0.3557], ["O", 0.929, 0.9834, 0.0638], ["O", 0.0328, 0.2018, 0.1929], ["Zn", 0.1815, 0.6933, 0.5311], ["La", 0.5472, 0.4688, 0.8105], ["O", 0.1617, 0.8361, 0.4514], ["Zn", 0.0105, 0.8296, 0.3578], ["Zn", 0.8986, 0.0798, 0.6878], ["O", 0.6531, 0.5467, 0.9805], ["O", 0.1789, 0.9361, 0.1172], ["O", 0.6857, 0.8839, 0.6597], ["Zn", 0.1464, 0.2462, 0.0898], ["O", 0.2286, 0.2575, 0.7889], ["La", 0.3399, 0.1825, 0.9534], ["O", 0.6616, 0.7267, 0.4576], ["La", 0.1866, 0.2282, 0.5901], ["O", 0.3785, 0.6248, 0.0979], ["Zn", 0.6995, 0.723, 0.7108], ["Zn", 0.0647, 0.979, 0.9968], ["O", 0.2082, 0.3962, 0.5112], ["O", 0.801, 0.5508, 0.2599], ["Zn", 0.9322, 0.2947, 0.0717], ["O", 0.4508, 0.3717, 0.3355], ["O", 0.5434, 0.0785, 0.5788], ["O", 0.0514, 0.1046, 0.6834], ["O", 0.3722, 0.2312, 0.5445], ["Zn", 0.8997, 0.842, 0.133], ["Zn", 0.4889, 0.2071, 0.6671], ["Zn", 0.5336, 0.9247, 0.6348], ["Zn", 0.457, 0.7145, 0.2166], ["Zn", 0.1741, 0.8132, 0.8405], ["O", 0.0648, 0.3701, 0.0385], ["O", 0.6287, 0.3632, 0.1676], ["O", 0.9674, 0.4186, 0.3635], ["La", 0.1626, 0.0604, 0.2718], ["Zn", 0.7423, 0.0235, 0.3074], ["Zn", 0.8215, 0.4572, 0.388], ["O", 0.5, 0.1752, 0.0619], ["Zn", 0.7202, 0.4946, 0.1265], ["Zn", 0.7154, 0.2247, 0.1902], ["O", 0.2216, 0.9769, 0.8307], ["Zn", 0.0904, 0.4875, 0.9414], ["Zn", 0.3167, 0.6144, 0.9433], ["Zn", 0.914, 0.0816, 0.1898], ["O", 0.6174, 0.1108, 0.2488], ["O", 0.6967, 0.948, 0.4344], ["Zn", 0.5377, 0.4642, 0.2615], ["O", 0.8162, 0.1882, 0.0717], ["Zn", 0.3893, 0.0702, 0.5074], ["O", 0.2792, 0.1905, 0.1587], ["Zn", 0.939, 0.6953, 0.5618], ["O", 0.3212, 0.6199, 0.5059], ["Zn", 0.9915, 0.2671, 0.3322], ["O", 0.4426, 0.8543, 0.5149], ["O", 0.4237, 0.9624, 0.9857], ["Zn", 0.7085, 0.9334, 0.8114], ["O", 0.0166, 0.7585, 0.2154], ["Zn", 0.3583, 0.0032, 0.7573], ["O", 0.8498, 0.4333, 0.0537], ["La", 0.1945, 0.7364, 0.1411], ["O", 0.7777, 0.7785, 0.8426], ["O", 0.855, 0.0169, 0.8183], ["O", 0.4532, 0.1337, 0.8018], ["Zn", 0.2787, 0.9324, 0.0005], ["La", 0.1226, 0.9293, 0.6222], ["O", 0.2787, 0.0314, 0.6106], ["Zn", 0.5244, 0.6245, 0.0377], ["La", 0.4058, 0.6928, 0.6741], ["O", 0.3374, 0.0334, 0.3581], ["O", 0.5475, 0.8409, 0.2568], ["Zn", 0.9707, 0.6953, 0.9518], ["O", 0.5597, 0.3461, 0.6485], ["O", 0.7726, 0.4221, 0.7703], ["O", 0.1972, 0.7465, 0.6959], ["O", 0.7173, 0.4442, 0.4902], ["O", 0.3272, 0.7531, 0.2948], ["O", 0.814, 0.6364, 0.6326], ["O", 0.8314, 0.1204, 0.5525], ["O", 0.0734, 0.1691, 0.4359], ["O", 0.9363, 0.8572, 0.6341], ["O", 0.8578, 0.6981, 0.0602], ["Zn", 0.8653, 0.5425, 0.7504], ["Zn", 0.8216, 0.0652, 0.9678], ["O", 0.9934, 0.5839, 0.8278], ["Zn", 0.7069, 0.3769, 0.6299], ["Zn", 0.1268, 0.1302, 0.8208], ["Zn", 0.9287, 0.0918, 0.436], ["O", 0.8373, 0.1671, 0.3058], ["O", 0.0315, 0.8395, 0.8984], ["O", 0.5864, 0.6171, 0.6687], ["Zn", 0.5393, 0.3332, 0.0326], ["Zn", 0.5588, 0.8504, 0.4164], ["O", 0.0834, 0.6146, 0.043], ["O", 0.5906, 0.779, 0.018], ["O", 0.8862, 0.7639, 0.4244], ["O", 0.9874, 0.9884, 0.3255], ["O", 0.2095, 0.5283, 0.8511], ["Zn", 0.7227, 0.7042, 0.9732], ["O", 0.2654, 0.7711, 0.962], ["Zn", 0.6871, 0.0713, 0.5376], ["Zn", 0.0982, 0.4834, 0.4404], ["La", 0.3975, 0.4202, 0.5199], ["Zn", 0.4679, 0.8181, 0.9106], ["O", 0.4536, 0.872, 0.7571], ["O", 0.5798, 0.6019, 0.2126], ["Zn", 0.5831, 0.1505, 0.903], ["O", 0.0644, 0.5957, 0.5705], ["Zn", 0.2988, 0.402, 0.8055], ["O", 0.3822, 0.487, 0.7033], ["Zn", 0.3202, 0.8697, 0.4069], ["La", 0.9772, 0.552, 0.1849], ["Zn", 0.7643, 0.3874, 0.9276], ["La", 0.5835, 0.9622, 0.1048], ["O", 0.6676, 0.0193, 0.9341], ["O", 0.142, 0.5636, 0.3042], ["O", 0.1294, 0.1263, 0.9743], ["O", 0.4122, 0.3719, 0.9325], ["O", 0.6334, 0.3026, 0.9077], ["La", 0.7273, 0.7331, 0.2839], ["O", 0.4501, 0.6516, 0.8687], ["Zn", 0.1178, 0.5997, 0.7311], ["O", 0.7663, 0.9066, 0.1955], ["Zn", 0.7873, 0.8465, 0.529], ["Zn", 0.678, 0.5927, 0.5369], ["Zn", 0.9102, 0.8577, 0.7904]]}, "run_times": ["r²SCAN and HSE06 on the channel's crystal in our DFT code (4 atoms): 11 s on 16 vCPUs (Intel Xeon).", "melt, quench and vibrations of the glass with PET-MAD, 6 runs (126 atoms): 1,980 to 3,028 s each on 4 vCPUs (AMD EPYC).", "r²SCAN relaxation of the glass in our DFT code, 6 runs (126 atoms): 146 to 790 s each on 16 vCPUs (AMD EPYC).", "levels of the glass in our DFT code, once with HSE06 and twice with dielectric-dependent PBE0, 6 runs (126 atoms): 514 to 876 s each on 16 vCPUs (AMD EPYC).", "melt and quench of the insulator on the channel with PET-MAD, 10 runs (303 atoms): 1,223 to 1,751 s each on 16 vCPUs (AMD EPYC).", "r²SCAN relaxation of the stack in our DFT code, 10 runs (393 atoms): 594 to 1,675 s each on 16 vCPUs (Intel Xeon)."]}